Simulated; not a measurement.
{"formula": "C16H13BrO2", "space_group": "Cc", "property": "electric field gradients and quadrupole couplings", "method": {"name": "r²SCAN+rVV10", "program": "dft", "known_error": "In our tests on 74 crystals, 83 quadrupole couplings of various elements lay typically 10% from the measured ones, and within 25% four times in five, though small ones can be far off."}, "notes": ["The gradients are for atoms at rest. Vzz is the tensor's principal value of largest size. A coupling is the size of eQVzz/h, for the isotope's tabulated quadrupole moment Q (Stone, IAEA, INDC(NDS)-0833, 2021). A site's number counts its element's sites in the structure's order.", "Our tests had no ²H. Where water or a CH₃, NH₃ or NH₄ group turns, a measured coupling is an average, and can be far smaller."], "caution": "Some of these results are doubtful; see the notes after them.", "structure": {"cell": {"a": 18.171, "b": 8.517, "c": 7.93, "beta": 98.39}, "sites": [["C", "4a", 0, 0.0006, 0], ["C", "4a", 0.0029, 0.2556, 0.145], ["C", "4a", 0.0086, 0.3714, 0.6885], ["C", "4a", 0.0745, 0.0134, 0.9919], ["C", "4a", 0.08, 0.2653, 0.1337], ["C", "4a", 0.115, 0.1472, 0.0596], ["C", "4a", 0.2361, 0.1447, 0.7397], ["C", "4a", 0.2682, 0.2615, 0.657], ["C", "4a", 0.2798, 0.023, 0.8235], ["C", "4a", 0.3393, 0.3615, 0.1428], ["C", "4a", 0.3467, 0.2692, 0.6552], ["C", "4a", 0.3545, 0.0182, 0.818], ["C", "4a", 0.3851, 0.39, 0.5838], ["C", "4a", 0.3897, 0.1378, 0.734], ["C", "4a", 0.4617, 0.3789, 0.5758], ["C", "4a", 0.4662, 0.1282, 0.7252], ["H", "4a", 0.0469, 0.3943, 0.5975], ["H", "4a", 0.0278, 0.2718, 0.7692], ["H", "4a", 0.1026, 0.0794, 0.4324], ["H", "4a", 0.1107, 0.3673, 0.186], ["H", "4a", 0.174, 0.1558, 0.0531], ["H", "4a", 0.1763, 0.1436, 0.7362], ["H", "4a", 0.2531, 0.0682, 0.3884], ["H", "4a", 0.2986, 0.4, 0.2226], ["H", "4a", 0.3198, 0.2561, 0.0724], ["H", "4a", 0.3887, 0.0761, 0.3782], ["H", "4a", 0.3922, 0.3382, 0.2238], ["H", "4a", 0.4534, 0.1523, 0.1187], ["H", "4a", 0.4687, 0.3994, 0.9471], ["O", "4a", 0.0057, 0.4965, 0.3004], ["O", "4a", 0.3498, 0.4776, 0.0174], ["Br", "4a", 0.1992, 0.3987, 0.5252]], "relaxed_in": "r²SCAN+rVV10", "starting_structure": "a measured one from the Crystallography Open Database"}, "values": {"sites": {"C1": {"Vzz_1e21_V_per_m2": 2.94, "asymmetry": 0.3}, "C2": {"Vzz_1e21_V_per_m2": 2.49, "asymmetry": 0.15}, "C3": {"Vzz_1e21_V_per_m2": 4.77, "asymmetry": 0.07}, "C4": {"Vzz_1e21_V_per_m2": 3.02, "asymmetry": 0.18}, "C5": {"Vzz_1e21_V_per_m2": 3.01, "asymmetry": 0.29}, "C6": {"Vzz_1e21_V_per_m2": 2.95, "asymmetry": 0.23}, "C7": {"Vzz_1e21_V_per_m2": 2.56, "asymmetry": 0.1}, "C8": {"Vzz_1e21_V_per_m2": -3.2, "asymmetry": 0.81}, "C9": {"Vzz_1e21_V_per_m2": 2.84, "asymmetry": 0.28}, "C10": {"Vzz_1e21_V_per_m2": 4.72, "asymmetry": 0.06}, "C11": {"Vzz_1e21_V_per_m2": 1.7, "asymmetry": 0.52}, "C12": {"Vzz_1e21_V_per_m2": 2.9, "asymmetry": 0.31}, "C13": {"Vzz_1e21_V_per_m2": -2.71, "asymmetry": 0.54}, "C14": {"Vzz_1e21_V_per_m2": 2.2, "asymmetry": 0.43}, "C15": {"Vzz_1e21_V_per_m2": 2.46, "asymmetry": 0.11}, "C16": {"Vzz_1e21_V_per_m2": -2.96, "asymmetry": 0.48}, "H1": {"Vzz_1e21_V_per_m2": 2.69, "asymmetry": 0.1, "isotope": "2H", "quadrupole_coupling_size_MHz": 0.186, "highest_NQR_line_MHz": 0.144}, "H2": {"Vzz_1e21_V_per_m2": 2.75, "asymmetry": 0.08, "isotope": "2H", "quadrupole_coupling_size_MHz": 0.19, "highest_NQR_line_MHz": 0.146}, "H3": {"Vzz_1e21_V_per_m2": 2.84, "asymmetry": 0.06, "isotope": "2H", "quadrupole_coupling_size_MHz": 0.196, "highest_NQR_line_MHz": 0.15}, "H4": {"Vzz_1e21_V_per_m2": 2.9, "asymmetry": 0.05, "isotope": "2H", "quadrupole_coupling_size_MHz": 0.2, "highest_NQR_line_MHz": 0.153}, "H5": {"Vzz_1e21_V_per_m2": 2.87, "asymmetry": 0.06, "isotope": "2H", "quadrupole_coupling_size_MHz": 0.199, "highest_NQR_line_MHz": 0.152}, "H6": {"Vzz_1e21_V_per_m2": 2.86, "asymmetry": 0.07, "isotope": "2H", "quadrupole_coupling_size_MHz": 0.198, "highest_NQR_line_MHz": 0.152}, "H7": {"Vzz_1e21_V_per_m2": 2.86, "asymmetry": 0.07, "isotope": "2H", "quadrupole_coupling_size_MHz": 0.198, "highest_NQR_line_MHz": 0.152}, "H8": {"Vzz_1e21_V_per_m2": 2.67, "asymmetry": 0.1, "isotope": "2H", "quadrupole_coupling_size_MHz": 0.184, "highest_NQR_line_MHz": 0.143}, "H9": {"Vzz_1e21_V_per_m2": 2.75, "asymmetry": 0.08, "isotope": "2H", "quadrupole_coupling_size_MHz": 0.19, "highest_NQR_line_MHz": 0.147}, "H10": {"Vzz_1e21_V_per_m2": 2.88, "asymmetry": 0.05, "isotope": "2H", "quadrupole_coupling_size_MHz": 0.199, "highest_NQR_line_MHz": 0.152}, "H11": {"Vzz_1e21_V_per_m2": 2.7, "asymmetry": 0.09, "isotope": "2H", "quadrupole_coupling_size_MHz": 0.187, "highest_NQR_line_MHz": 0.144}, "H12": {"Vzz_1e21_V_per_m2": 2.71, "asymmetry": 0.1, "isotope": "2H", "quadrupole_coupling_size_MHz": 0.187, "highest_NQR_line_MHz": 0.145}, "H13": {"Vzz_1e21_V_per_m2": 2.88, "asymmetry": 0.04, "isotope": "2H", "quadrupole_coupling_size_MHz": 0.199, "highest_NQR_line_MHz": 0.152}, "O1": {"Vzz_1e21_V_per_m2": -19.9, "asymmetry": 0.86, "isotope": "17O", "quadrupole_coupling_size_MHz": 12.3, "highest_NQR_line_MHz": 3.34}, "O2": {"Vzz_1e21_V_per_m2": -20.0, "asymmetry": 0.88, "isotope": "17O", "quadrupole_coupling_size_MHz": 12.4, "highest_NQR_line_MHz": 3.34}, "Br": {"Vzz_1e21_V_per_m2": 77.1, "asymmetry": 0.18, "Vzz_axis": "towards a neighbouring C", "isotope": "79Br", "quadrupole_coupling_size_MHz": 575, "highest_NQR_line_MHz": 289}}}, "ground_state": {"method": "r²SCAN+rVV10", "program": "dft", "energy_above_hull_meV_per_atom": 231, "magnetic_order": "none"}, "notes_on_the_results": {"notes": ["By Löwdin's projections, Br's p orbital along the axis of Vzz holds 1.20 electrons, and the two across it 1.94 each on average. These counts move charge from anions to cations, so they compare only between sites with like neighbours, and to about 0.03 electron. In our tests such counts followed large changes of a gradient, but not always those of about 10%.", "Where the asymmetry is near 1, Vzz's sign and axis say little.", "The remaining notes are on the crystal's structure and ground state.", "Its volume ends 8% smaller than in the measured structure from which it began. The calculation leaves out thermal and zero-point expansion.", "In our tests on crystals of molecules, so narrow a gap in r²SCAN+rVV10 was typically 25 to 40% narrower than HSE06's, which may itself be too narrow."]}, "run_times": {"this_property": ["r²SCAN+rVV10 single point with electric field gradients (64 atoms, 75 k-points): 38 s on 16 vCPUs (Intel Xeon).", "r²SCAN+rVV10 single point (64 atoms, 75 k-points): 69 s on 16 vCPUs (Intel Xeon).", "Together these used 29 vCPU-minutes."]}}